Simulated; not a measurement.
{"material": "Os on N-terminated diamond(001)", "family": "contacts to diamond", "design": {"semiconductor": "diamond", "face": "(001)", "contact": "Os", "termination": "N"}, "name": "Os on N-terminated diamond(001)", "semiconductor": "diamond", "semiconductor_face": "(001)", "contact": "Os", "contact_structure": "hcp", "contact_space_group": "P6_3/mmc", "spin": "none, so any magnetic order is left out", "terminating_element": "N", "segregated_element": null, "method": "Periodic cells of alternating semiconductor and contact, each with two interfaces and its own orientation of the contact, which takes the strain. The learned potential PET-MAD chose each cell's endings and arrangement. Our DFT code then relaxed all but the semiconductor's middle in r²SCAN (PAW, 480 eV). A barrier joins r²SCAN's Fermi level to the bulk's HSE06 band edges through the electrostatic potential in that middle, with spin–orbit coupling in the valence edge. It and the interface energy are means of the cell's two interfaces. The interface energy is against the bulk semiconductor and the strained contact, whose strain energy is the learned potential's, at the chemical potentials given, which are in the middle of any range that is left free, and against the pure element for any added atoms. That with no reservoir has each cell at the potentials that favour it least, of those that the two crystals allow. A relaxation has settled once its forces are under 0.12 eV/Å and the next step promises under 0.03 eV, or once they are under 0.35 eV/Å and two steps have gained under 0.03 eV.", "check_against_measurements": {"summary": "This method failed its comparison with measurements on such contacts. Against published hole barriers of 38 contacts on bare or terminated diamond, it was 0.62 eV off (root mean square), and 0.31 eV too high on average. The difference between two contacts or terminations was 0.66 eV off, which ties with the 0.67 eV of predicting none. Compounds and interface energies are unchecked. That comparison came before terminated faces were made to keep their order, and a rerun of most of those cases was no better. The calculated gap is 5.30 eV, against a measured 5.47 (as quoted by Baumann and Nemanich, Journal of Applied Physics 83, 2072, 1998). So these values are this method's, and aren't known to be a real contact's.", "properties": {}}, "notes": ["every interface is clean and at 0 K; the search lets the outer 3 to 4 Å of each crystal mix, which for a reactive metal can take up most or all of the contact, as that may be only 11 Å thick", "the search is short and can miss the lowest arrangement, and the barriers have no image lowering or band bending", "the k-mesh is shifted to leave out the zone's centre, so states at a band's very edge aren't sampled; a negative barrier means that the Fermi level lies in the band, and its size is rough", "VASP supplied the band edges' small steps from the k-mesh to the true extrema, and the spin–orbit shift", "each face has one terminating atom for each of its outer atoms, and the search favoured arrangements that keep that layer on it under the contact"], "electron_barrier_eV": 2.84, "hole_barrier_eV": 2.45, "hse06_band_gap_eV": 5.3, "interface_energy_J_per_m2": 4.52, "interface_energy_with_no_reservoir_J_per_m2": 4.52, "values_are": "means over the cells", "cells_without_a_result": 0, "barrier_standard_error_eV": 0.18, "barrier_standard_error_is": "from these cells' scatter", "chemical_potentials_against_the_elements_eV": {"C": 0.0, "Os": 0.0}, "cells": [{"contact_face": "(10-11)", "contact_strains_percent": [-0.3, -5.7], "area_angstrom2": 38.0, "formula": "C108N12Os42", "electron_barrier_eV": 2.65, "hole_barrier_eV": 2.65, "interface_energy_J_per_m2": 4.72, "k_mesh": [6, 4, 1], "largest_force_eV_per_angstrom": 0.292, "relaxation_settled": true, "thickest_mixed_layer_angstrom": 0.0, "contact_atoms": 42, "contact_atoms_over_3.6_angstrom_from_the_semiconductors": 30, "structure_from_the_learned_potential": {"lattice_angstrom": [[-5.035, 0.0, 0.0], [-2.518, -7.553, 0.0], [-3.53, -3.381, 33.228]], "species": ["Os", "Os", "Os", "Os", "Os", "Os", "Os", "Os", "Os", "Os", "Os", "Os", "N", "N", "N", "N", "N", "N", "C", "C", "C", "C", "C", "C", "C", "C", "C", "C", "C", "C", "C", "C", "C", "C", "C", "C", "C", "C", "C", "C", "C", "C", "C", "C", "C", "C", "C", "C", "C", "C", "C", "C", "C", "C", "C", "C", "C", "C", "C", "C", "C", "C", "C", "C", "C", "C", "C", "C", "C", "C", "C", "C", "C", "C", "C", "C", "C", "C", "C", "C", "C", "C", "C", "C", "C", "C", "C", "C", "C", "C", "C", "C", "C", "C", "C", "C", "C", "C", "C", "C", "C", "C", "C", "C", "C", "C", "C", "C", "C", "C", "C", "C", "C", "C", "C", "C", "C", "C", "C", "C", "C", "C", "C", "C", "C", "C", "N", "N", "N", "N", "N", "N", "Os", "Os", "Os", "Os", "Os", "Os", "Os", "Os", "Os", "Os", "Os", "Os", "Os", "Os", "Os", "Os", "Os", "Os", "Os", "Os", "Os", "Os", "Os", "Os", "Os", "Os", "Os", "Os", "Os", "Os"], "cartesian_positions_angstrom": [[-4.319, -3.1, -12.994], [-5.143, -0.567, -12.978], [-3.503, -5.59, -12.929], [-5.157, -7.5, -12.724], [-1.848, -2.457, -12.71], [-6.064, -4.993, -12.517], [-3.769, -1.376, -10.835], [-1.263, -1.094, -10.667], [-2.537, -3.775, -10.537], [-2.465, -6.456, -10.518], [-5.014, -6.281, -10.464], [-5.09, -3.582, -10.466], [-3.793, -3.753, -8.884], [-3.75, -6.294, -8.868], [-6.281, -6.304, -8.87], [-1.294, -3.755, -8.868], [-3.772, -1.266, -8.811], [-1.264, -1.23, -8.748], [-3.765, -5.023, -8.034], [-6.302, -5.031, -8.024], [-3.777, -2.491, -8.008], [-3.768, -0.022, -8.013], [-1.273, -2.489, -7.992], [-1.248, 0.005, -7.978], [-5.034, -5.033, -7.139], [-5.04, -2.528, -7.111], [-2.515, -5.027, -7.121], [-5.033, -7.536, -7.107], [-7.544, -7.548, -7.103], [-2.52, -2.511, -7.103], [-5.028, -3.779, -6.231], [-5.035, -6.284, -6.228], [-5.04, -1.263, -6.226], [-2.514, -6.291, -6.227], [-2.515, -3.767, -6.229], [-2.524, -1.248, -6.224], [-3.771, -3.776, -5.337], [-3.774, -6.286, -5.336], [-1.254, -3.778, -5.341], [-1.263, -1.262, -5.338], [-3.782, -1.256, -5.339], [-6.294, -6.287, -5.336], [-3.776, -7.552, -4.452], [-3.777, 0.0, -4.45], [-3.777, -2.512, -4.448], [-6.294, -5.031, -4.448], [-1.258, -2.519, -4.448], [-3.777, -5.03, -4.448], [-5.036, -5.036, -3.561], [-5.036, -2.518, -3.561], [-2.518, -5.036, -3.561], [-2.518, -2.518, -3.561], [-2.518, 0.0, -3.561], [0.0, 0.0, -3.561], [-5.036, -3.777, -2.67], [-5.036, -1.259, -2.67], [-2.518, -3.777, -2.67], [-2.518, -1.259, -2.67], [-5.036, -6.294, -2.67], [-2.518, -6.294, -2.67], [-3.777, -6.294, -1.78], [-3.777, -3.777, -1.78], [-6.294, -6.294, -1.78], [-6.294, -3.777, -1.78], [-1.259, -1.259, -1.78], [-3.777, -1.259, -1.78], [-3.777, -5.036, -0.89], [-3.777, -2.518, -0.89], [-6.294, -5.036, -0.89], [-1.259, -2.518, -0.89], [-1.259, 0.0, -0.89], [-3.777, 0.0, -0.89], [-2.518, -7.553, 0.0], [-2.518, -5.036, 0.0], [-5.036, -7.553, 0.0], [-5.036, -5.036, 0.0], [-5.036, -2.518, 0.0], [-2.518, -2.518, 0.0], [-2.518, -6.294, 0.89], [-2.518, -3.777, 0.89], [-5.036, -6.294, 0.89], [-5.036, -3.777, 0.89], [-5.036, -1.259, 0.89], [-2.518, -1.259, 0.89], [-3.777, -1.259, 1.78], [-6.294, -6.294, 1.78], [-1.259, -1.259, 1.78], [-3.777, -6.294, 1.78], [-3.777, -3.777, 1.78], [-1.259, -3.777, 1.78], [-6.294, -7.553, 2.67], [-6.294, -5.036, 2.67], [-3.777, -7.553, 2.67], [-3.777, -5.036, 2.67], [-3.777, -2.518, 2.67], [-1.259, -2.518, 2.67], [-2.518, -2.518, 3.561], [-5.036, -7.553, 3.561], [-5.036, -2.518, 3.561], [-2.518, -7.553, 3.561], [-2.518, -5.036, 3.561], [-5.036, -5.036, 3.561], [-5.036, -1.258, 4.446], [-2.521, -1.258, 4.445], [-5.039, -6.288, 4.451], [-5.035, -3.783, 4.449], [-2.517, -6.29, 4.451], [-2.519, -3.783, 4.445], [-3.777, -1.267, 5.332], [-3.779, -6.287, 5.346], [-1.261, -1.261, 5.337], [-3.774, -3.776, 5.338], [-6.295, -6.284, 5.345], [-6.299, -3.777, 5.34], [-3.779, -2.528, 6.225], [-6.287, -7.552, 6.206], [-1.265, -2.524, 6.223], [-3.775, -7.542, 6.22], [-3.778, -5.025, 6.248], [-6.294, -5.031, 6.244], [-5.046, -2.508, 7.091], [-5.018, -0.018, 7.09], [-2.518, -0.02, 7.116], [-2.522, -2.491, 7.125], [-2.511, -5.034, 7.134], [-5.043, -5.037, 7.148], [-5.036, -1.271, 7.858], [-2.526, -1.244, 7.919], [-2.529, -3.76, 7.982], [-2.486, -6.31, 7.978], [-5.066, -3.763, 7.979], [-5.023, -6.31, 7.993], [-3.728, -6.474, 9.574], [-3.802, -3.778, 9.575], [-1.317, -3.607, 9.635], [-6.281, -6.278, 9.65], [-5.028, -1.412, 9.78], [-2.524, -1.128, 9.948], [-2.75, -5.068, 11.629], [-4.445, -0.049, 11.821], [-3.653, -2.561, 11.835], [-5.309, -4.47, 12.043], [-1.149, -1.94, 12.09], [-4.492, -6.961, 12.107], [-2.16, -3.567, 13.87], [-3.017, -1.034, 13.896], [-6.337, -6.06, 13.883], [-4.72, -2.919, 14.221], [-0.533, -0.38, 14.209], [-3.862, -5.421, 14.201], [-5.726, -4.534, 16.002], [-1.539, -2.015, 15.992], [-4.892, -7.042, 15.993], [-3.249, -3.872, 16.346], [-4.099, -1.353, 16.337], [-2.415, -6.399, 16.346], [-4.256, -5.508, 18.131], [-5.105, -2.968, 18.118], [-0.928, -0.466, 18.139], [-1.772, -4.853, 18.444], [-2.63, -2.32, 18.468], [-6.005, -7.379, 18.457]]}, "structure_relaxed_in_r2scan": {"lattice_angstrom": [[-5.035, 0.0, 0.0], [-2.518, -7.553, 0.0], [-3.514, -3.397, 33.239]], "species": ["Os", "Os", "Os", "Os", "Os", "Os", "Os", "Os", "Os", "Os", "Os", "Os", "N", "N", "N", "N", "N", "N", "C", "C", "C", "C", "C", "C", "C", "C", "C", "C", "C", "C", "C", "C", "C", "C", "C", "C", "C", "C", "C", "C", "C", "C", "C", "C", "C", "C", "C", "C", "C", "C", "C", "C", "C", "C", "C", "C", "C", "C", "C", "C", "C", "C", "C", "C", "C", "C", "C", "C", "C", "C", "C", "C", "C", "C", "C", "C", "C", "C", "C", "C", "C", "C", "C", "C", "C", "C", "C", "C", "C", "C", "C", "C", "C", "C", "C", "C", "C", "C", "C", "C", "C", "C", "C", "C", "C", "C", "C", "C", "C", "C", "C", "C", "C", "C", "C", "C", "C", "C", "C", "C", "C", "C", "C", "C", "C", "C", "N", "N", "N", "N", "N", "N", "Os", "Os", "Os", "Os", "Os", "Os", "Os", "Os", "Os", "Os", "Os", "Os", "Os", "Os", "Os", "Os", "Os", "Os", "Os", "Os", "Os", "Os", "Os", "Os", "Os", "Os", "Os", "Os", "Os", "Os"], "cartesian_positions_angstrom": [[-4.292, -3.108, -12.983], [-5.111, -0.556, -12.979], [-3.456, -5.586, -12.943], [-5.099, -7.503, -12.737], [-1.79, -2.46, -12.718], [-5.996, -5.004, -12.543], [-3.744, -1.367, -10.86], [-1.224, -1.079, -10.676], [-2.57, -3.804, -10.614], [-2.443, -6.46, -10.549], [-5.004, -6.308, -10.481], [-5.097, -3.54, -10.496], [-3.806, -3.752, -8.894], [-3.738, -6.307, -8.883], [-6.267, -6.316, -8.875], [-1.31, -3.761, -8.888], [-3.761, -1.268, -8.811], [-1.254, -1.249, -8.749], [-3.779, -5.024, -8.05], [-6.294, -5.032, -8.04], [-3.782, -2.494, -8.017], [-3.762, -0.032, -8.016], [-1.277, -2.499, -7.994], [-1.252, -0.014, -7.987], [-5.036, -5.044, -7.144], [-5.038, -2.535, -7.111], [-2.519, -5.037, -7.15], [-5.031, -7.548, -7.105], [-7.547, -7.545, -7.112], [-2.528, -2.53, -7.108], [-5.032, -3.79, -6.237], [-5.035, -6.293, -6.231], [-5.037, -1.26, -6.232], [-2.518, -6.289, -6.235], [-2.518, -3.788, -6.237], [-2.52, -1.265, -6.227], [-3.774, -3.782, -5.342], [-3.776, -6.293, -5.338], [-1.258, -3.785, -5.344], [-1.26, -1.265, -5.34], [-3.779, -1.258, -5.34], [-6.295, -6.287, -5.344], [-3.776, -7.559, -4.453], [-3.778, 0.003, -4.453], [-3.776, -2.517, -4.452], [-6.294, -5.037, -4.45], [-1.258, -2.523, -4.452], [-3.777, -5.036, -4.451], [-5.036, -5.036, -3.561], [-5.036, -2.518, -3.561], [-2.518, -5.036, -3.561], [-2.518, -2.518, -3.561], [-2.518, 0.0, -3.561], [0.0, 0.0, -3.561], [-5.036, -3.777, -2.67], [-5.036, -1.259, -2.67], [-2.518, -3.777, -2.67], [-2.518, -1.259, -2.67], [-5.036, -6.294, -2.67], [-2.518, -6.294, -2.67], [-3.777, -6.294, -1.78], [-3.777, -3.777, -1.78], [-6.294, -6.294, -1.78], [-6.294, -3.777, -1.78], [-1.259, -1.259, -1.78], [-3.777, -1.259, -1.78], [-3.777, -5.036, -0.89], [-3.777, -2.518, -0.89], [-6.294, -5.036, -0.89], [-1.259, -2.518, -0.89], [-1.259, 0.0, -0.89], [-3.777, 0.0, -0.89], [-2.518, -7.553, 0.0], [-2.518, -5.036, 0.0], [-5.036, -7.553, 0.0], [-5.036, -5.036, 0.0], [-5.036, -2.518, 0.0], [-2.518, -2.518, 0.0], [-2.518, -6.294, 0.89], [-2.518, -3.777, 0.89], [-5.036, -6.294, 0.89], [-5.036, -3.777, 0.89], [-5.036, -1.259, 0.89], [-2.518, -1.259, 0.89], [-3.777, -1.259, 1.78], [-6.294, -6.294, 1.78], [-1.259, -1.259, 1.78], [-3.777, -6.294, 1.78], [-3.777, -3.777, 1.78], [-1.259, -3.777, 1.78], [-6.294, -7.553, 2.67], [-6.294, -5.036, 2.67], [-3.777, -7.553, 2.67], [-3.777, -5.036, 2.67], [-3.777, -2.518, 2.67], [-1.259, -2.518, 2.67], [-2.518, -2.518, 3.561], [-5.036, -7.553, 3.561], [-5.036, -2.518, 3.561], [-2.518, -7.553, 3.561], [-2.518, -5.036, 3.561], [-5.036, -5.036, 3.561], [-5.037, -1.258, 4.45], [-2.518, -1.258, 4.45], [-5.035, -6.288, 4.454], [-5.036, -3.782, 4.456], [-2.52, -6.289, 4.456], [-2.518, -3.784, 4.453], [-3.776, -1.257, 5.337], [-3.78, -6.292, 5.354], [-1.26, -1.26, 5.344], [-3.774, -3.781, 5.347], [-6.294, -6.294, 5.348], [-6.297, -3.782, 5.35], [-3.781, -2.524, 6.217], [-6.287, -7.549, 6.223], [-1.27, -2.527, 6.224], [-3.773, -7.543, 6.23], [-3.777, -5.033, 6.257], [-6.296, -5.042, 6.253], [-5.046, -2.506, 7.093], [-5.017, -0.019, 7.112], [-2.515, -0.025, 7.131], [-2.533, -2.488, 7.128], [-2.514, -5.035, 7.148], [-5.04, -5.044, 7.157], [-5.043, -1.274, 7.858], [-2.535, -1.252, 7.922], [-2.546, -3.755, 7.988], [-2.469, -6.304, 7.997], [-5.078, -3.762, 7.994], [-5.006, -6.316, 8.003], [-3.716, -6.531, 9.607], [-3.81, -3.763, 9.592], [-1.336, -3.611, 9.66], [-6.243, -6.266, 9.725], [-5.073, -1.439, 9.787], [-2.553, -1.15, 9.971], [-2.821, -5.066, 11.654], [-4.509, -0.056, 11.827], [-3.718, -2.567, 11.848], [-5.36, -4.484, 12.054], [-1.187, -1.961, 12.09], [-4.525, -6.962, 12.093], [-2.164, -3.571, 13.87], [-3.029, -1.037, 13.889], [-6.35, -6.068, 13.886], [-4.725, -2.933, 14.234], [-0.539, -0.394, 14.216], [-3.871, -5.431, 14.204], [-5.727, -4.544, 16.016], [-1.535, -2.023, 16.008], [-4.889, -7.051, 16.005], [-3.243, -3.89, 16.341], [-4.086, -1.369, 16.334], [-2.406, -6.416, 16.344], [-4.239, -5.519, 18.134], [-5.087, -2.98, 18.116], [-0.907, -0.483, 18.146], [-1.749, -4.876, 18.461], [-2.613, -2.342, 18.48], [-5.98, -7.399, 18.464]]}}, {"contact_face": "(10-11)", "contact_strains_percent": [-0.7, -5.3], "area_angstrom2": 50.7, "formula": "C160N16Os56", "electron_barrier_eV": 2.67, "hole_barrier_eV": 2.63, "interface_energy_J_per_m2": 4.86, "k_mesh": [6, 4, 1], "largest_force_eV_per_angstrom": 0.207, "relaxation_settled": true, "thickest_mixed_layer_angstrom": 0.0, "contact_atoms": 56, "contact_atoms_over_3.6_angstrom_from_the_semiconductors": 40, "structure_from_the_learned_potential": {"lattice_angstrom": [[-5.035, 0.0, 0.0], [-2.518, -10.071, 0.0], [2.089, 0.325, 34.93]], "species": ["Os", "Os", "Os", "Os", "Os", "Os", "Os", "Os", "Os", "Os", "Os", "Os", "Os", "Os", "Os", "Os", "N", "N", "N", "N", "N", "N", "N", "N", "C", "C", "C", "C", "C", "C", "C", "C", "C", "C", "C", "C", "C", "C", "C", "C", "C", "C", "C", "C", "C", "C", "C", "C", "C", "C", "C", "C", "C", "C", "C", "C", "C", "C", "C", "C", "C", "C", "C", "C", "C", "C", "C", "C", "C", "C", "C", "C", "C", "C", "C", "C", "C", "C", "C", "C", "C", "C", "C", "C", "C", "C", "C", "C", "C", "C", "C", "C", "C", "C", "C", "C", "C", "C", "C", "C", "C", "C", "C", "C", "C", "C", "C", "C", "C", "C", "C", "C", "C", "C", "C", "C", "C", "C", "C", "C", "C", "C", "C", "C", "C", "C", "C", "C", "C", "C", "C", "C", "C", "C", "C", "C", "C", "C", "C", "C", "C", "C", "C", "C", "C", "C", "C", "C", "C", "C", "C", "C", "C", "C", "C", "C", "C", "C", "C", "C", "C", "C", "C", "C", "C", "C", "C", "C", "C", "C", "C", "C", "C", "C", "C", "C", "C", "C", "C", "C", "C", "C", "C", "C", "N", "N", "N", "N", "N", "N", "N", "N", "Os", "Os", "Os", "Os", "Os", "Os", "Os", "Os", "Os", "Os", "Os", "Os", "Os", "Os", "Os", "Os", "Os", "Os", "Os", "Os", "Os", "Os", "Os", "Os", "Os", "Os", "Os", "Os", "Os", "Os", "Os", "Os", "Os", "Os", "Os", "Os", "Os", "Os", "Os", "Os"], "cartesian_positions_angstrom": [[-0.745, -1.809, -14.762], [-3.916, -9.365, -14.751], [-5.173, -4.339, -14.686], [-4.572, -6.848, -14.665], [-6.416, -8.705, -14.495], [-3.291, -1.142, -14.496], [-2.078, -6.2, -14.323], [-2.628, -3.649, -14.299], [-5.036, -0.123, -12.612], [-5.046, -9.942, -12.442], [-3.789, -5.136, -12.421], [-3.702, -7.777, -12.268], [-1.255, -4.914, -12.259], [-3.796, -2.429, -12.251], [-6.248, -7.576, -12.215], [-1.314, -2.343, -12.224], [-5.016, -5.04, -10.671], [-2.529, -5.031, -10.674], [-2.485, -7.581, -10.637], [-4.979, -7.582, -10.636], [-5.059, -2.489, -10.636], [-2.554, -2.48, -10.626], [-0.002, -0.019, -10.574], [-5.035, -10.057, -10.518], [-2.51, -6.295, -9.812], [-5.007, -6.301, -9.814], [-5.032, -3.771, -9.813], [-2.537, -3.771, -9.811], [-2.51, -8.849, -9.778], [-5.039, -1.237, -9.764], [-2.533, -1.232, -9.749], [-5.023, -8.826, -9.74], [-6.282, -6.301, -8.919], [-1.26, -3.778, -8.919], [-3.765, -6.293, -8.911], [-3.779, -3.77, -8.906], [-6.294, -8.808, -8.871], [-1.265, -1.267, -8.87], [-3.782, -1.261, -8.86], [-3.763, -8.807, -8.868], [-6.293, -5.039, -8.03], [-6.291, -7.55, -8.002], [-1.256, -2.527, -8.007], [-3.772, -5.032, -8.021], [-3.77, -7.546, -7.997], [-3.785, -2.521, -7.994], [-3.778, 0.003, -7.986], [-1.256, -0.002, -7.99], [-5.036, -5.042, -7.13], [-2.513, -5.033, -7.125], [-2.514, -7.548, -7.112], [-5.04, -2.53, -7.104], [-5.033, -7.542, -7.111], [-2.516, -2.523, -7.115], [-2.515, -0.001, -7.106], [-5.036, 0.004, -7.101], [-5.038, -6.287, -6.226], [-2.516, -6.29, -6.232], [-5.033, -1.261, -6.22], [-5.039, -3.791, -6.228], [-2.516, -8.806, -6.215], [-5.036, -8.808, -6.225], [-2.517, -3.778, -6.232], [-2.52, -1.263, -6.222], [-6.298, -6.29, -5.341], [-6.29, -8.806, -5.333], [-3.774, -6.291, -5.339], [-1.26, -3.78, -5.337], [-1.26, -1.262, -5.34], [-3.777, -1.264, -5.333], [-3.778, -8.81, -5.334], [-3.776, -3.782, -5.34], [-3.777, -2.524, -4.45], [-3.777, -7.552, -4.45], [-3.779, -5.036, -4.45], [-6.294, -5.034, -4.452], [-1.258, -2.519, -4.449], [-1.257, -0.002, -4.449], [-6.295, -10.068, -4.448], [-6.294, -7.55, -4.449], [-5.036, -10.071, -3.561], [-5.036, -7.553, -3.561], [-5.036, -5.036, -3.561], [-2.518, -10.071, -3.561], [-2.518, -7.553, -3.561], [-2.518, -5.036, -3.561], [-2.518, -2.518, -3.561], [-5.036, -2.518, -3.561], [-5.036, -8.812, -2.67], [-5.036, -6.294, -2.67], [-5.036, -3.777, -2.67], [-2.518, -8.812, -2.67], [-2.518, -6.294, -2.67], [-2.518, -3.777, -2.67], [-2.518, -1.259, -2.67], [-5.036, -1.259, -2.67], [-1.259, -1.259, -1.78], [-3.777, -8.812, -1.78], [-3.777, -6.294, -1.78], [-3.777, -1.259, -1.78], [-6.294, -8.812, -1.78], [-6.294, -6.294, -1.78], [-1.259, -3.777, -1.78], [-3.777, -3.777, -1.78], [-3.777, -10.071, -0.89], [-3.777, -7.553, -0.89], [-3.777, -5.036, -0.89], [-3.777, 0.0, -0.89], [-6.294, -7.553, -0.89], [-6.294, -5.036, -0.89], [-1.259, -2.518, -0.89], [-3.777, -2.518, -0.89], [-5.036, -2.518, 0.0], [-2.518, -10.071, 0.0], [-2.518, -7.553, 0.0], [-2.518, -2.518, 0.0], [-5.036, -10.071, 0.0], [-5.036, -7.553, 0.0], [-5.036, -5.036, 0.0], [-2.518, -5.036, 0.0], [-5.036, -1.259, 0.89], [-2.518, -8.812, 0.89], [-2.518, -6.294, 0.89], [-2.518, -1.259, 0.89], [-5.036, -8.812, 0.89], [-5.036, -6.294, 0.89], [-5.036, -3.777, 0.89], [-2.518, -3.777, 0.89], [-3.777, -3.777, 1.78], [-3.777, -1.259, 1.78], [-6.294, -8.812, 1.78], [-1.259, -3.777, 1.78], [-1.259, -1.259, 1.78], [-3.777, -8.812, 1.78], [-3.777, -6.294, 1.78], [-6.294, -6.294, 1.78], [-3.777, -2.518, 2.67], [-6.294, -10.071, 2.67], [-6.294, -7.553, 2.67], [-1.259, -2.518, 2.67], [-3.777, -10.071, 2.67], [-3.777, -7.553, 2.67], [-3.777, -5.036, 2.67], [-1.259, -5.036, 2.67], [-2.518, -5.036, 3.561], [-2.518, -2.518, 3.561], [-5.036, -10.071, 3.561], [-5.036, -5.036, 3.561], [-5.036, -2.518, 3.561], [-2.518, -10.071, 3.561], [-2.518, -7.553, 3.561], [-5.036, -7.553, 3.561], [-5.037, -8.813, 4.439], [-2.514, -8.814, 4.442], [-2.51, -6.286, 4.449], [-5.035, -6.287, 4.447], [-5.036, -1.264, 4.45], [-2.525, -1.268, 4.449], [-5.035, -3.774, 4.459], [-2.52, -3.776, 4.458], [-6.291, -8.82, 5.325], [-3.779, -8.812, 5.322], [-6.288, -6.296, 5.34], [-3.771, -6.29, 5.334], [-1.267, -1.257, 5.333], [-3.78, -1.264, 5.343], [-3.777, -3.772, 5.357], [-1.259, -3.773, 5.352], [-6.282, -7.559, 6.201], [-3.775, -0.006, 6.212], [-3.768, -7.547, 6.2], [-1.269, 0.0, 6.207], [-6.285, -5.04, 6.238], [-3.788, -2.513, 6.258], [-3.767, -5.031, 6.246], [-1.269, -2.511, 6.242], [-2.529, -10.057, 7.079], [-2.503, -7.576, 7.078], [-5.021, -7.576, 7.102], [-5.041, -10.034, 7.116], [-2.493, -5.043, 7.138], [-5.062, -2.514, 7.15], [-5.03, -5.04, 7.141], [-2.52, -2.515, 7.146], [-2.516, -8.821, 7.85], [-5.031, -8.792, 7.91], [-2.48, -6.33, 7.961], [-5.01, -6.318, 7.969], [-5.083, -1.232, 7.97], [-2.541, -1.229, 7.973], [-2.497, -3.781, 8.001], [-5.044, -3.775, 8.001], [-3.723, -6.462, 9.556], [-3.819, -1.235, 9.549], [-6.275, -6.381, 9.583], [-3.771, -3.892, 9.588], [-1.33, -1.039, 9.61], [-1.24, -3.676, 9.756], [-2.494, -8.938, 9.776], [-5.024, -8.684, 9.947], [-2.396, -5.161, 11.634], [-2.943, -2.61, 11.655], [-6.767, -7.668, 11.829], [-3.641, -0.105, 11.826], [-5.485, -1.963, 12.002], [-4.887, -4.471, 12.018], [-3.624, -9.516, 12.084], [-4.276, -7.002, 12.097], [-2.228, -1.101, 13.853], [-5.398, -8.638, 13.882], [-1.608, -3.607, 13.809], [-6.014, -6.105, 13.862], [-4.744, -0.425, 14.199], [-2.874, -7.963, 14.191], [-4.118, -2.944, 14.124], [-3.49, -5.446, 14.166], [-0.832, -2.078, 15.954], [-3.987, -9.622, 15.965], [-5.243, -4.578, 15.965], [-4.627, -7.088, 15.968], [-3.343, -1.398, 16.295], [-6.5, -8.936, 16.299], [-2.726, -3.908, 16.299], [-2.102, -6.408, 16.309], [-4.48, -3.04, 18.097], [-5.094, -0.524, 18.075], [-3.851, -5.542, 18.142], [-3.226, -8.062, 18.062], [-1.956, -2.381, 18.402], [-5.088, -9.92, 18.384], [-1.324, -4.879, 18.455], [-5.742, -7.385, 18.41]]}, "structure_relaxed_in_r2scan": {"lattice_angstrom": [[-5.035, 0.0, 0.0], [-2.518, -10.071, 0.0], [2.11, 0.437, 35.005]], "species": ["Os", "Os", "Os", "Os", "Os", "Os", "Os", "Os", "Os", "Os", "Os", "Os", "Os", "Os", "Os", "Os", "N", "N", "N", "N", "N", "N", "N", "N", "C", "C", "C", "C", "C", "C", "C", "C", "C", "C", "C", "C", "C", "C", "C", "C", "C", "C", "C", "C", "C", "C", "C", "C", "C", "C", "C", "C", "C", "C", "C", "C", "C", "C", "C", "C", "C", "C", "C", "C", "C", "C", "C", "C", "C", "C", "C", "C", "C", "C", "C", "C", "C", "C", "C", "C", "C", "C", "C", "C", "C", "C", "C", "C", "C", "C", "C", "C", "C", "C", "C", "C", "C", "C", "C", "C", "C", "C", "C", "C", "C", "C", "C", "C", "C", "C", "C", "C", "C", "C", "C", "C", "C", "C", "C", "C", "C", "C", "C", "C", "C", "C", "C", "C", "C", "C", "C", "C", "C", "C", "C", "C", "C", "C", "C", "C", "C", "C", "C", "C", "C", "C", "C", "C", "C", "C", "C", "C", "C", "C", "C", "C", "C", "C", "C", "C", "C", "C", "C", "C", "C", "C", "C", "C", "C", "C", "C", "C", "C", "C", "C", "C", "C", "C", "C", "C", "C", "C", "C", "C", "N", "N", "N", "N", "N", "N", "N", "N", "Os", "Os", "Os", "Os", "Os", "Os", "Os", "Os", "Os", "Os", "Os", "Os", "Os", "Os", "Os", "Os", "Os", "Os", "Os", "Os", "Os", "Os", "Os", "Os", "Os", "Os", "Os", "Os", "Os", "Os", "Os", "Os", "Os", "Os", "Os", "Os", "Os", "Os", "Os", "Os"], "cartesian_positions_angstrom": [[-0.727, -1.88, -14.769], [-3.904, -9.415, -14.79], [-5.198, -4.417, -14.789], [-4.557, -6.901, -14.723], [-6.377, -8.757, -14.527], [-3.253, -1.181, -14.535], [-2.069, -6.254, -14.363], [-2.614, -3.698, -14.346], [-5.029, -0.147, -12.655], [-5.044, -9.917, -12.489], [-3.861, -5.138, -12.578], [-3.723, -7.732, -12.293], [-1.207, -4.928, -12.33], [-3.79, -2.41, -12.281], [-6.282, -7.633, -12.237], [-1.305, -2.337, -12.234], [-5.023, -5.039, -10.668], [-2.516, -5.03, -10.682], [-2.498, -7.578, -10.648], [-4.997, -7.579, -10.654], [-5.059, -2.491, -10.646], [-2.556, -2.492, -10.643], [-0.001, -0.014, -10.587], [-5.036, -10.063, -10.53], [-2.508, -6.28, -9.823], [-5.019, -6.286, -9.819], [-5.04, -3.78, -9.816], [-2.533, -3.788, -9.818], [-2.511, -8.847, -9.791], [-5.044, -1.234, -9.781], [-2.534, -1.234, -9.765], [-5.028, -8.833, -9.762], [-6.287, -6.301, -8.925], [-1.265, -3.774, -8.923], [-3.767, -6.292, -8.922], [-3.782, -3.773, -8.918], [-6.292, -8.808, -8.884], [-1.265, -1.265, -8.883], [-3.786, -1.259, -8.879], [-3.77, -8.81, -8.884], [-6.294, -5.037, -8.033], [-6.296, -7.551, -8.011], [-1.263, -2.521, -8.011], [-3.778, -5.034, -8.03], [-3.769, -7.549, -8.015], [-3.78, -2.52, -8.009], [-3.779, 0.001, -7.995], [-1.259, -0.001, -7.996], [-5.036, -5.035, -7.134], [-2.518, -5.035, -7.135], [-2.517, -7.54, -7.118], [-5.038, -2.529, -7.12], [-5.032, -7.544, -7.124], [-2.52, -2.529, -7.119], [-2.518, 0.002, -7.11], [-5.037, -0.001, -7.109], [-5.035, -6.289, -6.235], [-2.518, -6.286, -6.231], [-5.037, -1.266, -6.23], [-5.036, -3.782, -6.23], [-2.518, -8.807, -6.231], [-5.035, -8.805, -6.23], [-2.519, -3.783, -6.232], [-2.518, -1.263, -6.232], [-6.294, -6.292, -5.342], [-6.295, -8.81, -5.342], [-3.778, -6.293, -5.34], [-1.26, -3.779, -5.341], [-1.261, -1.261, -5.341], [-3.777, -1.258, -5.343], [-3.776, -8.811, -5.34], [-3.777, -3.778, -5.339], [-3.777, -2.514, -4.451], [-3.777, -7.554, -4.451], [-3.777, -5.036, -4.451], [-6.294, -5.036, -4.451], [-1.259, -2.518, -4.451], [-1.259, -0.001, -4.45], [-6.294, -10.07, -4.451], [-6.294, -7.553, -4.452], [-5.036, -10.071, -3.561], [-5.036, -7.553, -3.561], [-5.036, -5.036, -3.561], [-2.518, -10.071, -3.561], [-2.518, -7.553, -3.561], [-2.518, -5.036, -3.561], [-2.518, -2.518, -3.561], [-5.036, -2.518, -3.561], [-5.036, -8.812, -2.67], [-5.036, -6.294, -2.67], [-5.036, -3.777, -2.67], [-2.518, -8.812, -2.67], [-2.518, -6.294, -2.67], [-2.518, -3.777, -2.67], [-2.518, -1.259, -2.67], [-5.036, -1.259, -2.67], [-1.259, -1.259, -1.78], [-3.777, -8.812, -1.78], [-3.777, -6.294, -1.78], [-3.777, -1.259, -1.78], [-6.294, -8.812, -1.78], [-6.294, -6.294, -1.78], [-1.259, -3.777, -1.78], [-3.777, -3.777, -1.78], [-3.777, -10.071, -0.89], [-3.777, -7.553, -0.89], [-3.777, -5.036, -0.89], [-3.777, 0.0, -0.89], [-6.294, -7.553, -0.89], [-6.294, -5.036, -0.89], [-1.259, -2.518, -0.89], [-3.777, -2.518, -0.89], [-5.036, -2.518, 0.0], [-2.518, -10.071, 0.0], [-2.518, -7.553, 0.0], [-2.518, -2.518, 0.0], [-5.036, -10.071, 0.0], [-5.036, -7.553, 0.0], [-5.036, -5.036, 0.0], [-2.518, -5.036, 0.0], [-5.036, -1.259, 0.89], [-2.518, -8.812, 0.89], [-2.518, -6.294, 0.89], [-2.518, -1.259, 0.89], [-5.036, -8.812, 0.89], [-5.036, -6.294, 0.89], [-5.036, -3.777, 0.89], [-2.518, -3.777, 0.89], [-3.777, -3.777, 1.78], [-3.777, -1.259, 1.78], [-6.294, -8.812, 1.78], [-1.259, -3.777, 1.78], [-1.259, -1.259, 1.78], [-3.777, -8.812, 1.78], [-3.777, -6.294, 1.78], [-6.294, -6.294, 1.78], [-3.777, -2.518, 2.67], [-6.294, -10.071, 2.67], [-6.294, -7.553, 2.67], [-1.259, -2.518, 2.67], [-3.777, -10.071, 2.67], [-3.777, -7.553, 2.67], [-3.777, -5.036, 2.67], [-1.259, -5.036, 2.67], [-2.518, -5.036, 3.561], [-2.518, -2.518, 3.561], [-5.036, -10.071, 3.561], [-5.036, -5.036, 3.561], [-5.036, -2.518, 3.561], [-2.518, -10.071, 3.561], [-2.518, -7.553, 3.561], [-5.036, -7.553, 3.561], [-5.034, -8.813, 4.443], [-2.518, -8.813, 4.443], [-2.516, -6.289, 4.45], [-5.033, -6.288, 4.449], [-5.038, -1.264, 4.452], [-2.52, -1.266, 4.449], [-5.036, -3.776, 4.458], [-2.519, -3.776, 4.459], [-6.293, -8.813, 5.328], [-3.777, -8.81, 5.331], [-6.291, -6.291, 5.339], [-3.774, -6.289, 5.342], [-1.266, -1.261, 5.343], [-3.776, -1.263, 5.342], [-3.778, -3.776, 5.357], [-1.259, -3.778, 5.353], [-6.284, -7.552, 6.209], [-3.779, -0.006, 6.214], [-3.77, -7.545, 6.215], [-1.267, -0.003, 6.215], [-6.288, -5.036, 6.246], [-3.784, -2.514, 6.254], [-3.77, -5.036, 6.254], [-1.269, -2.52, 6.248], [-2.526, -10.05, 7.091], [-2.501, -7.578, 7.095], [-5.027, -7.578, 7.111], [-5.043, -10.036, 7.122], [-2.501, -5.024, 7.148], [-5.054, -2.524, 7.147], [-5.032, -5.032, 7.146], [-2.527, -2.532, 7.151], [-2.518, -8.82, 7.86], [-5.035, -8.798, 7.917], [-2.479, -6.321, 7.972], [-5.011, -6.322, 7.975], [-5.074, -1.232, 7.983], [-2.536, -1.235, 7.978], [-2.519, -3.781, 8.01], [-5.048, -3.772, 7.995], [-3.73, -6.474, 9.563], [-3.788, -1.18, 9.566], [-6.281, -6.403, 9.61], [-3.829, -3.884, 9.658], [-1.312, -1.08, 9.623], [-1.175, -3.675, 9.904], [-2.508, -8.966, 9.819], [-5.041, -8.665, 9.985], [-2.421, -5.114, 11.675], [-2.966, -2.558, 11.692], [-6.817, -7.631, 11.864], [-3.694, -0.056, 11.856], [-5.513, -1.911, 12.052], [-4.873, -4.396, 12.118], [-3.649, -9.468, 12.118], [-4.307, -6.932, 12.098], [-2.221, -1.041, 13.889], [-5.41, -8.582, 13.905], [-1.604, -3.549, 13.853], [-5.995, -6.054, 13.885], [-4.746, -0.376, 14.243], [-2.879, -7.913, 14.216], [-4.107, -2.892, 14.16], [-3.474, -5.396, 14.206], [-0.828, -2.024, 15.978], [-3.981, -9.568, 16.01], [-5.241, -4.528, 16.005], [-4.627, -7.04, 15.986], [-3.333, -1.336, 16.347], [-6.497, -8.879, 16.324], [-2.719, -3.847, 16.329], [-2.097, -6.352, 16.355], [-4.486, -2.98, 18.128], [-5.081, -0.463, 18.118], [-3.853, -5.484, 18.173], [-3.215, -8.0, 18.09], [-1.965, -2.322, 18.448], [-5.067, -9.864, 18.429], [-1.321, -4.827, 18.48], [-5.74, -7.335, 18.444]]}}, {"contact_face": "(0001)", "contact_strains_percent": [6.2, 5.1], "area_angstrom2": 50.7, "formula": "C144N16Os56", "electron_barrier_eV": 3.21, "hole_barrier_eV": 2.09, "interface_energy_J_per_m2": 3.97, "k_mesh": [6, 4, 1], "largest_force_eV_per_angstrom": 0.342, "relaxation_settled": true, "thickest_mixed_layer_angstrom": 0.0, "contact_atoms": 56, "contact_atoms_over_3.6_angstrom_from_the_semiconductors": 42, "structure_from_the_learned_potential": {"lattice_angstrom": [[-5.035, 0.0, 0.0], [-2.518, -10.071, 0.0], [1.478, -1.974, 35.101]], "species": ["Os", "Os", "Os", "Os", "Os", "Os", "Os", "Os", "Os", "Os", "Os", "Os", "Os", "Os", "N", "N", "N", "N", "N", "N", "N", "N", "C", "C", "C", "C", "C", "C", "C", "C", "C", "C", "C", "C", "C", "C", "C", "C", "C", "C", "C", "C", "C", "C", "C", "C", "C", "C", "C", "C", "C", "C", "C", "C", "C", "C", "C", "C", "C", "C", "C", "C", "C", "C", "C", "C", "C", "C", "C", "C", "C", "C", "C", "C", "C", "C", "C", "C", "C", "C", "C", "C", "C", "C", "C", "C", "C", "C", "C", "C", "C", "C", "C", "C", "C", "C", "C", "C", "C", "C", "C", "C", "C", "C", "C", "C", "C", "C", "C", "C", "C", "C", "C", "C", "C", "C", "C", "C", "C", "C", "C", "C", "C", "C", "C", "C", "C", "C", "C", "C", "C", "C", "C", "C", "C", "C", "C", "C", "C", "C", "C", "C", "C", "C", "C", "C", "C", "C", "C", "C", "C", "C", "C", "C", "C", "C", "C", "C", "C", "C", "C", "C", "C", "C", "C", "C", "N", "N", "N", "N", "N", "N", "N", "N", "Os", "Os", "Os", "Os", "Os", "Os", "Os", "Os", "Os", "Os", "Os", "Os", "Os", "Os", "Os", "Os", "Os", "Os", "Os", "Os", "Os", "Os", "Os", "Os", "Os", "Os", "Os", "Os", "Os", "Os", "Os", "Os", "Os", "Os", "Os", "Os", "Os", "Os", "Os", "Os", "Os", "Os"], "cartesian_positions_angstrom": [[-5.315, -6.458, -11.884], [-5.315, -3.617, -11.881], [-2.909, -5.036, -11.88], [-2.896, -2.191, -11.838], [-2.899, -7.882, -11.841], [-5.378, -9.376, -11.757], [-0.343, -0.695, -11.754], [-6.25, -5.037, -9.901], [-6.252, -7.769, -9.855], [-1.213, -2.298, -9.853], [-3.79, -3.663, -9.683], [-3.79, -6.413, -9.687], [-3.81, -1.003, -9.629], [-3.81, -9.069, -9.633], [-3.771, -5.042, -8.04], [-3.783, -7.606, -8.006], [-3.774, -2.464, -8.002], [-1.256, -5.047, -7.932], [-1.254, -2.505, -7.908], [-6.3, -7.575, -7.91], [-6.289, -10.058, -7.89], [-1.255, -0.013, -7.895], [-5.039, -5.043, -7.151], [-2.508, -5.038, -7.152], [-2.505, -2.506, -7.129], [-2.516, -7.573, -7.127], [-5.046, -7.576, -7.126], [-5.036, -2.507, -7.128], [-5.03, -10.074, -7.094], [-7.554, -10.077, -7.095], [-5.024, -6.303, -6.24], [-2.528, -6.299, -6.237], [-2.53, -3.779, -6.235], [-5.019, -3.781, -6.242], [-5.03, -1.266, -6.207], [-5.033, -8.818, -6.202], [-2.522, -1.264, -6.206], [-2.523, -8.817, -6.206], [-6.292, -6.297, -5.356], [-1.254, -3.778, -5.354], [-3.778, -6.301, -5.346], [-3.777, -3.784, -5.338], [-1.258, -1.265, -5.331], [-6.297, -8.807, -5.33], [-3.775, -1.261, -5.324], [-3.777, -8.811, -5.325], [-6.294, -5.039, -4.463], [-6.292, -7.551, -4.452], [-1.26, -2.521, -4.451], [-3.778, -5.045, -4.452], [-3.775, -2.521, -4.448], [-3.778, -7.556, -4.444], [-3.777, 0.003, -4.444], [-1.26, -0.004, -4.444], [-5.036, -10.071, -3.561], [-5.036, -7.553, -3.561], [-5.036, -5.036, -3.561], [-2.518, -10.071, -3.561], [-2.518, -7.553, -3.561], [-2.518, -5.036, -3.561], [-2.518, -2.518, -3.561], [-5.036, -2.518, -3.561], [-5.036, -8.812, -2.67], [-5.036, -6.294, -2.67], [-5.036, -3.777, -2.67], [-2.518, -8.812, -2.67], [-2.518, -6.294, -2.67], [-2.518, -3.777, -2.67], [-2.518, -1.259, -2.67], [-5.036, -1.259, -2.67], [-1.259, -1.259, -1.78], [-3.777, -8.812, -1.78], [-3.777, -6.294, -1.78], [-3.777, -1.259, -1.78], [-6.294, -8.812, -1.78], [-6.294, -6.294, -1.78], [-1.259, -3.777, -1.78], [-3.777, -3.777, -1.78], [-3.777, -10.071, -0.89], [-3.777, -7.553, -0.89], [-3.777, -5.036, -0.89], [-3.777, 0.0, -0.89], [-6.294, -7.553, -0.89], [-6.294, -5.036, -0.89], [-1.259, -2.518, -0.89], [-3.777, -2.518, -0.89], [-5.036, -2.518, 0.0], [-2.518, -10.071, 0.0], [-2.518, -7.553, 0.0], [-2.518, -2.518, 0.0], [-5.036, -10.071, 0.0], [-5.036, -7.553, 0.0], [-5.036, -5.036, 0.0], [-2.518, -5.036, 0.0], [-5.036, -1.259, 0.89], [-2.518, -8.812, 0.89], [-2.518, -6.294, 0.89], [-2.518, -1.259, 0.89], [-5.036, -8.812, 0.89], [-5.036, -6.294, 0.89], [-5.036, -3.777, 0.89], [-2.518, -3.777, 0.89], [-3.777, -3.777, 1.78], [-3.777, -1.259, 1.78], [-6.294, -8.812, 1.78], [-1.259, -3.777, 1.78], [-1.259, -1.259, 1.78], [-3.777, -8.812, 1.78], [-3.777, -6.294, 1.78], [-6.294, -6.294, 1.78], [-3.777, -2.518, 2.67], [-6.294, -10.071, 2.67], [-6.294, -7.553, 2.67], [-1.259, -2.518, 2.67], [-3.777, -10.071, 2.67], [-3.777, -7.553, 2.67], [-3.777, -5.036, 2.67], [-1.259, -5.036, 2.67], [-2.518, -5.036, 3.561], [-2.518, -2.518, 3.561], [-5.036, -10.071, 3.561], [-5.036, -5.036, 3.561], [-5.036, -2.518, 3.561], [-2.518, -10.071, 3.561], [-2.518, -7.553, 3.561], [-5.036, -7.553, 3.561], [-2.519, -6.295, 4.442], [-5.04, -6.292, 4.443], [-5.037, -3.771, 4.451], [-2.52, -3.772, 4.449], [-5.036, -8.82, 4.448], [-2.52, -8.815, 4.447], [-5.043, -1.259, 4.452], [-2.515, -1.258, 4.452], [-3.779, -6.299, 5.325], [-6.296, -8.817, 5.328], [-6.298, -6.287, 5.33], [-1.262, -3.776, 5.341], [-3.778, -3.776, 5.334], [-3.779, -1.261, 5.334], [-3.778, -8.822, 5.339], [-1.261, -1.258, 5.353], [-3.779, -5.036, 6.21], [-6.298, -7.557, 6.209], [-1.265, -5.03, 6.223], [-3.777, -7.559, 6.215], [-6.3, -10.072, 6.229], [-3.776, -2.518, 6.229], [-1.262, -2.519, 6.25], [-1.26, -0.003, 6.249], [-2.528, -5.039, 7.094], [-2.516, -7.558, 7.092], [-5.041, -7.56, 7.093], [-5.034, -5.04, 7.091], [-5.052, -10.074, 7.128], [-5.02, -2.523, 7.129], [-2.536, -2.525, 7.129], [-5.026, -0.0, 7.133], [-5.04, -6.299, 7.981], [-2.522, -6.3, 7.979], [-2.514, -3.796, 8.012], [-5.044, -3.798, 8.016], [-5.028, -8.8, 8.015], [-2.526, -8.794, 8.017], [-2.517, -1.266, 8.04], [-5.043, -1.262, 8.043], [-3.782, -6.312, 8.779], [-6.302, -6.282, 8.782], [-1.261, -3.789, 8.794], [-3.775, -8.79, 8.796], [-1.262, -1.271, 8.82], [-3.775, -3.83, 8.89], [-6.293, -8.756, 8.888], [-3.782, -1.266, 8.934], [-3.743, -5.292, 10.515], [-6.26, -7.301, 10.512], [-3.763, -2.635, 10.574], [-6.279, -9.956, 10.571], [-1.298, -3.99, 10.74], [-3.819, -8.586, 10.741], [-1.3, -1.256, 10.789], [-2.174, -5.598, 12.64], [-4.697, -6.984, 12.641], [-4.656, -4.1, 12.726], [-2.135, -8.479, 12.725], [-4.643, -1.255, 12.767], [-2.238, -2.675, 12.77], [-4.755, -9.905, 12.769], [-3.882, -2.694, 14.867], [-1.344, -1.258, 14.852], [-6.401, -9.888, 14.868], [-3.858, -5.58, 14.801], [-1.356, -4.162, 14.814], [-3.87, -8.421, 14.812], [-6.38, -7.0, 14.805], [-2.188, -2.704, 16.943], [-4.728, -1.258, 16.965], [-4.701, -9.881, 16.939], [-2.2, -5.569, 16.931], [-4.723, -4.145, 16.936], [-2.211, -8.437, 16.94], [-4.706, -7.002, 16.923], [-3.874, -2.696, 19.056], [-1.368, -1.263, 19.063], [-6.381, -9.898, 19.046], [-3.887, -5.561, 19.044], [-1.351, -4.121, 19.05], [-3.891, -8.454, 19.046], [-6.381, -7.006, 19.022], [-2.217, -2.686, 21.185], [-4.729, -1.265, 21.18], [-4.722, -9.916, 21.173], [-2.192, -5.571, 21.12], [-4.718, -4.104, 21.172], [-2.19, -8.447, 21.117], [-4.73, -7.008, 21.135]]}, "structure_relaxed_in_r2scan": {"lattice_angstrom": [[-5.035, 0.0, 0.0], [-2.518, -10.071, 0.0], [1.497, -1.978, 35.019]], "species": ["Os", "Os", "Os", "Os", "Os", "Os", "Os", "Os", "Os", "Os", "Os", "Os", "Os", "Os", "N", "N", "N", "N", "N", "N", "N", "N", "C", "C", "C", "C", "C", "C", "C", "C", "C", "C", "C", "C", "C", "C", "C", "C", "C", "C", "C", "C", "C", "C", "C", "C", "C", "C", "C", "C", "C", "C", "C", "C", "C", "C", "C", "C", "C", "C", "C", "C", "C", "C", "C", "C", "C", "C", "C", "C", "C", "C", "C", "C", "C", "C", "C", "C", "C", "C", "C", "C", "C", "C", "C", "C", "C", "C", "C", "C", "C", "C", "C", "C", "C", "C", "C", "C", "C", "C", "C", "C", "C", "C", "C", "C", "C", "C", "C", "C", "C", "C", "C", "C", "C", "C", "C", "C", "C", "C", "C", "C", "C", "C", "C", "C", "C", "C", "C", "C", "C", "C", "C", "C", "C", "C", "C", "C", "C", "C", "C", "C", "C", "C", "C", "C", "C", "C", "C", "C", "C", "C", "C", "C", "C", "C", "C", "C", "C", "C", "C", "C", "C", "C", "C", "C", "N", "N", "N", "N", "N", "N", "N", "N", "Os", "Os", "Os", "Os", "Os", "Os", "Os", "Os", "Os", "Os", "Os", "Os", "Os", "Os", "Os", "Os", "Os", "Os", "Os", "Os", "Os", "Os", "Os", "Os", "Os", "Os", "Os", "Os", "Os", "Os", "Os", "Os", "Os", "Os", "Os", "Os", "Os", "Os", "Os", "Os", "Os", "Os"], "cartesian_positions_angstrom": [[-5.337, -6.467, -11.896], [-5.332, -3.602, -11.894], [-2.894, -5.032, -11.888], [-2.882, -2.188, -11.837], [-2.876, -7.872, -11.846], [-5.383, -9.374, -11.722], [-0.345, -0.695, -11.725], [-6.248, -5.037, -9.914], [-6.252, -7.738, -9.855], [-1.217, -2.329, -9.854], [-3.779, -3.657, -9.707], [-3.785, -6.409, -9.706], [-3.802, -1.072, -9.621], [-3.79, -8.996, -9.623], [-3.768, -5.035, -8.048], [-3.792, -7.601, -8.0], [-3.796, -2.468, -7.998], [-1.256, -5.032, -7.926], [-1.267, -2.505, -7.902], [-6.301, -7.568, -7.9], [-6.278, -10.025, -7.93], [-1.246, -0.036, -7.929], [-5.04, -5.029, -7.153], [-2.509, -5.032, -7.156], [-2.516, -2.498, -7.13], [-2.514, -7.57, -7.127], [-5.049, -7.562, -7.12], [-5.051, -2.508, -7.12], [-5.028, -10.064, -7.117], [-7.543, -10.073, -7.121], [-5.026, -6.289, -6.244], [-2.529, -6.294, -6.245], [-2.528, -3.771, -6.245], [-5.029, -3.774, -6.237], [-5.03, -1.254, -6.219], [-5.032, -8.812, -6.215], [-2.519, -1.254, -6.217], [-2.52, -8.816, -6.216], [-6.295, -6.289, -5.356], [-1.263, -3.777, -5.351], [-3.777, -6.293, -5.349], [-3.776, -3.776, -5.347], [-1.256, -1.267, -5.339], [-6.293, -8.804, -5.334], [-3.776, -1.256, -5.334], [-3.776, -8.813, -5.332], [-6.295, -5.035, -4.455], [-6.294, -7.544, -4.448], [-1.258, -2.521, -4.446], [-3.776, -5.035, -4.451], [-3.776, -2.517, -4.447], [-3.777, -7.551, -4.447], [-3.777, 0.003, -4.446], [-1.259, -0.005, -4.446], [-5.036, -10.071, -3.561], [-5.036, -7.553, -3.561], [-5.036, -5.036, -3.561], [-2.518, -10.071, -3.561], [-2.518, -7.553, -3.561], [-2.518, -5.036, -3.561], [-2.518, -2.518, -3.561], [-5.036, -2.518, -3.561], [-5.036, -8.812, -2.67], [-5.036, -6.294, -2.67], [-5.036, -3.777, -2.67], [-2.518, -8.812, -2.67], [-2.518, -6.294, -2.67], [-2.518, -3.777, -2.67], [-2.518, -1.259, -2.67], [-5.036, -1.259, -2.67], [-1.259, -1.259, -1.78], [-3.777, -8.812, -1.78], [-3.777, -6.294, -1.78], [-3.777, -1.259, -1.78], [-6.294, -8.812, -1.78], [-6.294, -6.294, -1.78], [-1.259, -3.777, -1.78], [-3.777, -3.777, -1.78], [-3.777, -10.071, -0.89], [-3.777, -7.553, -0.89], [-3.777, -5.036, -0.89], [-3.777, 0.0, -0.89], [-6.294, -7.553, -0.89], [-6.294, -5.036, -0.89], [-1.259, -2.518, -0.89], [-3.777, -2.518, -0.89], [-5.036, -2.518, 0.0], [-2.518, -10.071, 0.0], [-2.518, -7.553, 0.0], [-2.518, -2.518, 0.0], [-5.036, -10.071, 0.0], [-5.036, -7.553, 0.0], [-5.036, -5.036, 0.0], [-2.518, -5.036, 0.0], [-5.036, -1.259, 0.89], [-2.518, -8.812, 0.89], [-2.518, -6.294, 0.89], [-2.518, -1.259, 0.89], [-5.036, -8.812, 0.89], [-5.036, -6.294, 0.89], [-5.036, -3.777, 0.89], [-2.518, -3.777, 0.89], [-3.777, -3.777, 1.78], [-3.777, -1.259, 1.78], [-6.294, -8.812, 1.78], [-1.259, -3.777, 1.78], [-1.259, -1.259, 1.78], [-3.777, -8.812, 1.78], [-3.777, -6.294, 1.78], [-6.294, -6.294, 1.78], [-3.777, -2.518, 2.67], [-6.294, -10.071, 2.67], [-6.294, -7.553, 2.67], [-1.259, -2.518, 2.67], [-3.777, -10.071, 2.67], [-3.777, -7.553, 2.67], [-3.777, -5.036, 2.67], [-1.259, -5.036, 2.67], [-2.518, -5.036, 3.561], [-2.518, -2.518, 3.561], [-5.036, -10.071, 3.561], [-5.036, -5.036, 3.561], [-5.036, -2.518, 3.561], [-2.518, -10.071, 3.561], [-2.518, -7.553, 3.561], [-5.036, -7.553, 3.561], [-2.52, -6.295, 4.45], [-5.035, -6.294, 4.45], [-5.037, -3.774, 4.452], [-2.516, -3.774, 4.452], [-5.037, -8.816, 4.453], [-2.521, -8.815, 4.453], [-5.035, -1.26, 4.453], [-2.518, -1.258, 4.453], [-3.777, -6.289, 5.34], [-6.297, -8.814, 5.339], [-6.295, -6.284, 5.337], [-1.258, -3.763, 5.343], [-3.777, -3.766, 5.339], [-3.776, -1.257, 5.338], [-3.779, -8.818, 5.345], [-1.258, -1.257, 5.347], [-3.779, -5.028, 6.227], [-6.297, -7.548, 6.218], [-1.257, -5.021, 6.228], [-3.776, -7.556, 6.225], [-6.29, -10.074, 6.236], [-3.777, -2.508, 6.239], [-1.259, -2.509, 6.252], [-1.256, -0.004, 6.249], [-2.519, -5.038, 7.109], [-2.515, -7.547, 7.109], [-5.042, -7.546, 7.103], [-5.035, -5.036, 7.115], [-5.044, -10.062, 7.134], [-5.022, -2.517, 7.139], [-2.532, -2.513, 7.138], [-5.018, 0.01, 7.133], [-5.044, -6.299, 8.013], [-2.529, -6.289, 8.014], [-2.504, -3.786, 8.013], [-5.043, -3.79, 8.025], [-5.024, -8.792, 8.015], [-2.527, -8.792, 8.022], [-2.512, -1.25, 8.045], [-5.05, -1.251, 8.046], [-3.793, -6.333, 8.824], [-6.31, -6.248, 8.823], [-1.255, -3.792, 8.796], [-3.773, -8.79, 8.797], [-1.264, -1.255, 8.823], [-3.76, -3.824, 8.889], [-6.282, -8.756, 8.892], [-3.787, -1.255, 8.938], [-3.758, -5.219, 10.515], [-6.288, -7.362, 10.516], [-3.78, -2.634, 10.599], [-6.293, -9.951, 10.598], [-1.307, -3.962, 10.749], [-3.825, -8.622, 10.75], [-1.312, -1.252, 10.808], [-2.179, -5.595, 12.62], [-4.694, -6.987, 12.616], [-4.677, -4.102, 12.731], [-2.165, -8.489, 12.739], [-4.665, -1.258, 12.781], [-2.228, -2.688, 12.787], [-4.74, -9.894, 12.789], [-3.901, -2.703, 14.835], [-1.347, -1.258, 14.853], [-6.419, -9.891, 14.835], [-3.864, -5.589, 14.765], [-1.368, -4.161, 14.814], [-3.884, -8.418, 14.825], [-6.384, -6.992, 14.762], [-2.201, -2.707, 16.915], [-4.711, -1.262, 16.937], [-4.716, -9.883, 16.908], [-2.197, -5.575, 16.898], [-4.712, -4.156, 16.905], [-2.19, -8.438, 16.911], [-4.717, -6.995, 16.897], [-3.865, -2.694, 19.014], [-1.344, -1.273, 19.016], [-6.39, -9.901, 19.002], [-3.861, -5.561, 18.998], [-1.35, -4.113, 19.008], [-3.864, -8.457, 19.005], [-6.386, -7.006, 18.976], [-2.199, -2.68, 21.148], [-4.713, -1.277, 21.152], [-4.695, -9.921, 21.088], [-2.161, -5.565, 21.078], [-4.694, -4.108, 21.099], [-2.16, -8.448, 21.078], [-4.715, -7.01, 21.06]]}}], "run_times": ["structure search with the learned potential PET-MAD, 3 runs (162 to 232 atoms): 1,305 to 1,646 s each on 16 vCPUs (AMD EPYC).", "r²SCAN relaxation in our DFT code, 3 runs (162 to 232 atoms): 358 to 837 s each on 16 vCPUs (AMD EPYC).", "r²SCAN single point in our DFT code, 3 runs (162 to 232 atoms): 545 to 1,600 s each on 16 vCPUs (AMD EPYC, Intel Xeon)."]}